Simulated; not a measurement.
{"formula": "BaLaInO4", "space_group": "Pca2_1", "property": "band gap", "method": {"name": "HSE06, without phonons or spin–orbit coupling, but for the values that name the coupling", "program": "dft", "known_error": "In our tests on crystals other than halides to which it gave 4 to 6 eV, HSE06 missed 14 measured band gaps by 0.4 eV on average, nearly always too narrow, and 28 edges of absorption by as much, either way."}, "values": {"band_gap_eV": 4.16, "gap_type": "direct", "valence_top_at": "Γ", "conduction_bottom_at": "Γ", "least_direct_gap_eV": 4.16, "band_gap_with_spin_orbit_eV": 4.16}, "structure": {"cell": {"a": 13.064, "b": 5.972, "c": 5.887}, "sites": [["Ba", "4a", 0.1461, 0.2316, 0], ["La", "4a", 0.1442, 0.6944, 0.4846], ["In", "4a", -0.0015, 0.2435, 0.4948], ["O", "4a", 0.0128, 0.4742, 0.7697], ["O", "4a", 0.0305, 0.9531, 0.6971], ["O", "4a", 0.164, 0.3048, 0.4589], ["O", "4a", 0.1759, 0.7519, 0.0818]], "relaxed_in": "r²SCAN", "starting_structure": "a calculated one from the Materials Project"}, "ground_state": {"method": "r²SCAN", "program": "dft", "energy_above_hull_meV_per_atom": 35, "band_gap_eV": 3.36, "magnetic_order": "none"}, "notes_on_the_results": {"notes": ["Spin–orbit coupling doesn't change the gap in r²SCAN on this structure, and so is taken not to change HSE06's.", "The remaining notes are on the crystal's structure and ground state.", "The crystal lies 35 meV per atom above another structure of this formula, one built by analogy with a form of BaNdInO₄, in space group P2_1/c."]}, "run_times": {"this_property": ["HSE06 single point with band energies (28 atoms, 18 k-points, bands at 7 k-points): 41 s on 16 vCPUs (AMD EPYC).", "r²SCAN+SOC single point with band energies (28 atoms, 24 k-points, with a search for the band edges over many further k-points): 2.2 min on 16 vCPUs (AMD EPYC).", "Together these used 47 vCPU-minutes.", "Of these, the runs added for a study of the band edges with spin–orbit coupling (methods run: r²SCAN+SOC) used 36 vCPU-minutes.", "A calculation may also rest on runs that weren't added for it."]}}